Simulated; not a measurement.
{"film": "amorphous Al₃O₃N", "guest": "Ru", "charge": "+1", "method": "Plane-wave PAW DFT in our DFT code, at Γ, in fixed periodic cells with one added atom of the guest. Many starts were proposed by a learned potential, and r²SCAN found every structure here, with a cutoff of 330 eV, coarse grids and a held total spin. Energies are single points at those structures, with a free spin and the program's search for lower electronic states, in r²SCAN, r²SCAN+rVV10 and PBEsol at 570 eV, and in HSE06 and DD-PBE0 at 510 eV. (The cutoffs are smooth, and the program's warnings quote their upper ends, 10% higher.) Another method may prefer another site, spin or path than r²SCAN's. DD-PBE0 is PBE0 with 1/ε∞ of exact exchange, here 0.31. A full shell with a wide gap was tested for a magnetic state only in r²SCAN. There is no spin–orbit coupling, and no thermal or zero-point term. A cell's highest filled and lowest empty Kohn–Sham levels are given where they lie at the guest, shifted for its images, which can put them outside the gap.", "cells": "The film is modelled by 6 periodic cells, with no surface, which were chosen from 12 for a low energy and a wide gap. First the learned potential PET-MAD-S 1.6 quenched them from the melt at a median rate of about 60 K/ps, with springs to keep hot anions from pairing. r²SCAN, in an earlier build of our DFT code, then aged each by keeping whichever of over 100 local disturbances lowered it, and r²SCAN+rVV10 relaxed it to zero stress. This record uses 2 of them.", "check_against_measurements": "This film and charge haven't been checked. In the method's main check, which it missed, singly charged ions' barriers in SiO₂ and As₂Se₃ were about a quarter too low. Six looser comparisons were from 56% too low to 31% too high, and four disputed or doubtful measurements were missed by factors of 2 to 9.", "known_errors": "Cells' barriers scatter by a median 21% of their mean. A missed chain leaves a barrier too high, and a missed site too low. Searched twice as hard from another seed, 11 barriers under 2.8 eV moved by a mean of 7% (37% at worst). Higher ones are usually too high: 11 moved by a mean of 12% (39% at worst), mostly downwards. The RPA, at r²SCAN's structures, differed from 113 full shells' barriers by a mean of 4%, and VASP's r²SCAN from 14 barriers by 1%. In cells four times as large, 9 barriers at charge +1 moved by a mean of 1.4%, and 3 other saddles weren't found again. Real films have rarer and deeper traps, and other defects, than a few small cells do.", "film_alone": {"atoms_in_a_cell": {"Al": 48, "N": 16, "O": 48}, "density_g_per_cm3": 3.19, "r²SCAN_permittivity_at_Γ_as_a_median_of_three_cells": {"static": 8.93, "optical": 3.19}, "gap_at_Γ_eV": {"r²SCAN": 3.8, "r²SCAN+rVV10": 3.74, "PBEsol": 3.14, "HSE06": 4.7, "DD-PBE0": 5.99}}, "definitions": "A cell's barrier is the highest top on the lowest chain of hops found that takes the guest from its lowest site to a site at least 10 Å away, and counts from the lowest site. The search, in r²SCAN, pulled the guest from the low sites in many directions, ran elastic bands between some of them, converged the saddles that mattered, and relaxed to both sides of each. The other methods were run only at the first site and r²SCAN's one or two highest tops, so they can miss their own highest. It's that atom's own barrier, with no field and no other defect. The charge is the whole cell's, and the barrier has no correction for its images. The film's strain energy is that of its atoms as they stand, with the guest taken away, over the untouched film. Its lasting change compares the last site with the first, each emptied and relaxed. Two of the film's atoms count as bonded up to 0.33 Å over their covalent radii's sum, unless both are Si, Ge, B or P and they share two or more N, O or C neighbours. A bond is listed as broken or made only if their distance also changes by over 0.5 Å, and a metal's contacts with metals, Si or Ge aren't listed.", "this_charge's_mean_energy_over_the_stablest_at_mid-gap_eV": {"r²SCAN": 0.0, "HSE06": 0.0}, "mean_barrier_eV": {"r²SCAN": 2.7, "r²SCAN+rVV10": 2.74, "PBEsol": 2.6, "HSE06": 2.56, "DD-PBE0": 2.55}, "methods_spread_percent_of_r²SCAN's": 7, "methods_agree_on_the_cells'_order": true, "rates": {"about": "log₁₀ of the rate a second of such a move, from each method's mean barrier, with an assumed prefactor of 10¹³ a second, no field, and the film and the charge unchanged. An error of 0.2 eV is 1.5 powers of ten at 400 °C.", "100 °C": {"r²SCAN": -23.5, "r²SCAN+rVV10": -24.0, "PBEsol": -22.1, "HSE06": -21.6, "DD-PBE0": -21.4, "r²SCAN's_slowest_and_fastest_cells": [-26.5, -20.4]}, "400 °C": {"r²SCAN": -7.2, "r²SCAN+rVV10": -7.5, "PBEsol": -6.5, "HSE06": -6.2, "DD-PBE0": -6.1, "r²SCAN's_slowest_and_fastest_cells": [-8.9, -5.5]}}, "by_cell": {"cell 1": {"search": "8 paths that a learned potential proposed, 284 pulls and 20 bands met 129 sites and 33 converged saddles, in 9,614 force calls, of which the last 4,141 gained little or nothing.", "barrier_eV": {"r²SCAN": 2.47, "r²SCAN+rVV10": 2.52, "PBEsol": 2.2, "HSE06": 2.22, "DD-PBE0": 2.23}, "r²SCAN": {"lowest_site": {"film's_bonds_changed": {"broken": {"Al–N": 2, "Al–O": 4}, "made": {"Al–O": 5}}, "neighbours_Å": "N 2.06, O 2.10, O 2.31, O 2.36, Al 2.63", "guest's_Bader_charge_e": 0.32, "cell's_moment_μB": 1.0, "guest's_Hirshfeld_moment_μB": 0.87, "highest_filled_level": {"over_the_film's_valence_edge_eV": 1.08, "share_on_the_guest": 0.77}, "lowest_empty_level": {"over_the_film's_valence_edge_eV": 2.21, "share_on_the_guest": 0.76}, "film's_strain_energy_eV": 1.98, "atoms_within_3.6_Å_of_the_guest_xyz": "N -0.56 1.90 -0.56; O 1.79 1.09 0.22; O -1.32 -1.07 -1.57; O 0.69 -2.04 0.97; Al 0.74 -0.75 2.41; Al 2.44 -0.11 -0.98; Al -2.04 1.97 0.70; N 1.49 -0.47 -2.54; Al 0.11 -1.67 -2.58; Al 1.17 2.92 -0.46; Al -2.87 -0.09 -1.41; O 0.06 0.70 3.23; N -3.34 0.65 0.22; O 3.00 -1.60 -0.26; Al 2.56 1.34 1.82; Al -1.39 2.37 -2.19; O 2.56 -0.39 2.38; O 0.04 -3.16 -1.58; Al -1.70 -2.88 -1.14; Al 1.26 1.36 -3.05"}, "highest_top": {"distance_from_the_lowest_site_Å": 3.0, "film's_bonds_changed_since_then": {"broken": {"Al–O": 6, "Al–N": 1}, "made": {"Al–N": 2, "Al–O": 5}}, "neighbours_Å": "O 1.93, N 2.08, O 2.24, Al 2.29, N 2.33, Al 2.34, Al 2.37, N 2.38, Al 2.71", "guest's_Bader_charge_e": 0.03, "cell's_moment_μB": 1.0, "guest's_Hirshfeld_moment_μB": 0.74, "highest_filled_level": {"over_the_film's_valence_edge_eV": 1.22, "share_on_the_guest": 0.68}, "lowest_empty_level": {"over_the_film's_valence_edge_eV": 2.98, "share_on_the_guest": 0.63}, "film's_strain_energy_eV": 3.21, "atoms_within_3.6_Å_of_the_guest_xyz": "O 1.52 0.79 -0.90; N -0.84 1.86 -0.41; O -2.08 -0.81 -0.07; Al -2.02 0.90 0.62; N 0.95 -2.10 0.34; Al 1.92 -1.01 -0.87; Al -0.74 -1.68 1.50; N -1.05 0.13 2.13; Al 0.47 1.28 2.33; Al 0.88 2.60 -0.14; Al -1.14 1.87 -2.22; O 1.51 -1.39 -2.54; Al -2.70 -0.95 -1.72; O 0.70 3.04 1.69"}, "hops": [{"top_eV": 2.05, "top_is": "the highest point of a pull or a band, as no saddle converged", "neighbours_at_the_top_Å": "N 2.00, O 2.11, N 2.28, O 2.44, Al 2.48, Al 2.49, O 2.54, Al 2.78", "next_site_eV": 0.69, "neighbours_there_Å": "N 2.14, N 2.14, O 2.15, O 2.21, Al 2.36, Al 2.44, N 2.49, Al 2.59, Al 2.60", "guest_moves_Å": 1.8, "film's_largest_move_Å": 2.2, "lesser_sites_passed": 2}, {"top_eV": 2.47, "neighbours_at_the_top_Å": "O 1.93, N 2.08, O 2.24, Al 2.29, N 2.33, Al 2.34, Al 2.37, N 2.38, Al 2.71", "next_site_eV": 1.21, "neighbours_there_Å": "N 1.96, O 2.15, N 2.17, Al 2.31, N 2.68", "guest_moves_Å": 3.3, "film's_largest_move_Å": 1.1, "lesser_sites_passed": 4}, {"top_eV": 2.36, "neighbours_at_the_top_Å": "O 2.04, N 2.19, N 2.29, Al 2.36, O 2.50, Al 2.51, Al 2.56", "next_site_eV": 0.24, "neighbours_there_Å": "O 2.13, N 2.17, O 2.26, N 2.40, O 2.42, Al 2.54, Al 2.70", "guest_moves_Å": 2.6, "film's_largest_move_Å": 1.1, "lesser_sites_passed": 1}, {"top_eV": 1.35, "top_is": "the highest point of a pull or a band, as no saddle converged", "neighbours_at_the_top_Å": "O 2.12, N 2.17, O 2.21, Al 2.51", "next_site_eV": 1.25, "neighbours_there_Å": "O 2.13, O 2.14, O 2.25, Al 2.49, O 2.56, N 2.67", "guest_moves_Å": 2.9, "film's_largest_move_Å": 0.2, "lesser_sites_passed": 1}, {"top_eV": 1.22, "neighbours_at_the_top_Å": "O 2.03, N 2.20, O 2.29, Al 2.35, O 2.44", "next_site_eV": 0.3, "neighbours_there_Å": "O 1.98, N 2.05, Al 2.39, O 2.43, O 2.43", "guest_moves_Å": 1.7, "film's_largest_move_Å": 0.4}, {"top_eV": 1.97, "neighbours_at_the_top_Å": "O 2.12, O 2.13, O 2.17, N 2.19, Al 2.43, Al 2.58", "next_site_eV": 0.83, "neighbours_there_Å": "O 2.00, O 2.02, O 2.11, O 2.23, Al 2.35", "guest_moves_Å": 3.0, "film's_largest_move_Å": 1.8, "lesser_sites_passed": 3}], "film's_bonds_changed_at_the_end": {"broken": {"Al–O": 6}, "made": {"Al–N": 2, "Al–O": 3}}, "lasting_change_in_the_film_eV": 0.07}}, "cell 2": {"search": "13 paths that a learned potential proposed, 241 pulls and 12 bands met 139 sites and 47 converged saddles, in 10,286 force calls, of which the last 4,926 gained little or nothing.", "barrier_eV": {"r²SCAN": 2.93, "r²SCAN+rVV10": 2.95, "PBEsol": 3.01, "HSE06": 2.9, "DD-PBE0": 2.86}, "r²SCAN": {"lowest_site": {"film's_bonds_changed": {"broken": {"Al–O": 1}}, "neighbours_Å": "O 2.19, O 2.21, O 2.23, N 2.26, Al 2.58, O 2.59", "guest's_Bader_charge_e": 0.41, "cell's_moment_μB": 1.0, "guest's_Hirshfeld_moment_μB": 0.81, "highest_filled_level": {"over_the_film's_valence_edge_eV": 1.4, "share_on_the_guest": 0.79}, "lowest_empty_level": {"over_the_film's_valence_edge_eV": 3.03, "share_on_the_guest": 0.54}, "film's_strain_energy_eV": 0.97, "atoms_within_3.6_Å_of_the_guest_xyz": "O 1.58 1.52 0.10; O 0.17 -1.20 1.84; O -1.97 -0.96 0.38; N 0.43 0.80 -2.06; Al 1.56 -0.68 -1.95; O -0.82 1.84 1.63; Al 1.61 -1.90 1.09; Al -1.07 1.82 -1.81; N 1.50 -2.26 -0.86; Al -1.55 -1.16 2.12; Al 0.42 2.75 0.75; Al 2.67 0.88 1.34; O 1.46 1.24 2.57; Al 2.01 1.87 -1.69; N -0.90 3.16 -0.55; O -2.54 0.82 -2.02; Al -2.14 2.69 0.83; Al -2.59 -2.36 -0.51; O 3.05 0.38 -1.80; Al -0.28 1.34 3.31"}, "highest_top": {"distance_from_the_lowest_site_Å": 4.8, "film's_bonds_changed_since_then": {"broken": {"Al–O": 2}, "made": {"Al–O": 1}}, "neighbours_Å": "O 2.04, O 2.06, Al 2.33, O 2.36, Al 2.44, O 2.57", "guest's_Bader_charge_e": 0.38, "cell's_moment_μB": 3.0, "guest's_Hirshfeld_moment_μB": 2.31, "highest_filled_level": {"over_the_film's_valence_edge_eV": 0.64, "share_on_the_guest": 0.52}, "lowest_empty_level": {"over_the_film's_valence_edge_eV": 1.69, "share_on_the_guest": 0.73}, "film's_strain_energy_eV": 2.89, "atoms_within_3.6_Å_of_the_guest_xyz": "O -1.74 0.60 -0.88; O 1.59 -1.04 0.80; Al -0.42 2.28 0.23; O -1.48 -1.81 0.30; Al 0.24 -2.29 0.80; O -0.47 1.39 2.11; Al 2.70 -0.65 -0.51; Al -2.63 -0.93 -0.82; Al -1.14 1.37 -2.33; O 0.39 0.73 -2.92; N 2.68 1.09 -1.21; O 0.66 -3.00 -0.75; Al 2.49 2.11 0.36; O -0.57 2.83 -1.61; N 1.06 3.20 0.74; N 2.49 1.32 2.07; Al 1.02 2.32 2.45; O -1.83 -1.08 2.82"}, "hops": [{"top_eV": 1.8, "neighbours_at_the_top_Å": "O 1.97, N 2.12, O 2.14, O 2.37", "next_site_eV": 1.18, "neighbours_there_Å": "O 1.97, O 1.99, N 2.13, Al 2.47", "guest_moves_Å": 3.1, "film's_largest_move_Å": 0.7, "lesser_sites_passed": 2}, {"top_eV": 1.76, "neighbours_at_the_top_Å": "O 1.95, O 2.00, O 2.10, Al 2.26, Al 3.18", "next_site_eV": 1.06, "neighbours_there_Å": "O 2.00, O 2.06, O 2.07, Al 2.27, O 2.28", "guest_moves_Å": 1.4, "film's_largest_move_Å": 0.6}, {"top_eV": 2.93, "neighbours_at_the_top_Å": "O 2.04, O 2.06, Al 2.33, O 2.36, Al 2.44, O 2.57", "next_site_eV": 1.42, "neighbours_there_Å": "O 2.06, O 2.11, N 2.13, O 2.17, Al 2.40, Al 2.54", "guest_moves_Å": 2.6, "film's_largest_move_Å": 0.9, "lesser_sites_passed": 1}, {"top_eV": 2.08, "neighbours_at_the_top_Å": "O 2.06, O 2.11, O 2.20, O 2.37, Al 2.43, N 2.70", "next_site_eV": 0.46, "neighbours_there_Å": "O 2.02, O 2.14, O 2.15, O 2.17, Al 2.50, O 2.60", "guest_moves_Å": 1.4, "film's_largest_move_Å": 0.5}, {"top_eV": 1.52, "neighbours_at_the_top_Å": "O 2.11, O 2.19, O 2.36, Al 2.50, Al 2.53, N 2.54, O 2.62, Al 2.70", "next_site_eV": 1.13, "neighbours_there_Å": "O 2.16, N 2.17, O 2.18, O 2.29, Al 2.37, Al 2.50, O 2.68", "guest_moves_Å": 2.9, "film's_largest_move_Å": 0.7, "lesser_sites_passed": 4}, {"top_eV": 2.42, "neighbours_at_the_top_Å": "O 2.04, O 2.06, Al 2.35, N 2.45, O 2.72, Al 2.91", "next_site_eV": 0.03, "neighbours_there_Å": "O 2.17, O 2.19, O 2.25, N 2.25, Al 2.55, N 2.77", "guest_moves_Å": 3.7, "film's_largest_move_Å": 0.6, "lesser_sites_passed": 1}], "film's_bonds_changed_at_the_end": {"broken": {"Al–O": 2}, "made": {"Al–O": 2}}, "lasting_change_in_the_film_eV": 0.06}}}, "doubts": ["Some of these results are doubtful; see the notes after them."], "notes_on_the_results": {"doubts": ["At the highest top in cell 2, the state in r²SCAN, r²SCAN+rVV10, HSE06 and DD-PBE0 has a moment of about 3 μB, but the structure was found with 1."]}, "run_times": ["further relaxations at one charge, in r²SCAN at the searches' cutoff, in our DFT code, 2 runs (113 atoms): 866 to 1,654 s each on 16 vCPUs (AMD EPYC).", "a stretch of the search for hops, in r²SCAN at the searches' cutoff, in our DFT code, 4 runs (113 atoms): 3,853 to 9,132 s each on 16 vCPUs (Intel Xeon, Intel Xeon 6975P-C).", "searches for saddles and their ends with a learned potential, and not DFT, 4 runs (113 atoms): 552 to 680 s each on one shared H100.", "saddles from proposed paths, in r²SCAN at the searches' cutoff, in our DFT code, 2 runs (113 atoms): 6,335 to 15,256 s each on 16 vCPUs (Intel Xeon).", "a stretch of the search for hops, in r²SCAN at the searches' cutoff, in our DFT code, 2 runs (113 atoms): 1,341 to 1,468 s each on one H100.", "bands that could complete a lower chain, in r²SCAN at the searches' cutoff, in our DFT code, 2 runs (113 atoms): 44 to 130 s each on one H100.", "single points in r²SCAN, with the search for lower states, in our DFT code, 8 runs (112 to 113 atoms): 93 to 2,175 s each on 8 vCPUs (AMD EPYC, Intel Xeon).", "single points in r²SCAN, then r²SCAN+rVV10, then PBEsol, with the search for lower states, in our DFT code, 5 runs (113 atoms): 154 to 406 s each on 8 vCPUs (AMD EPYC, Intel Xeon).", "single points in HSE06, then DD-PBE0, with the search for lower states, in our DFT code, 3 runs (113 atoms): 301 to 1,179 s each on 16 vCPUs (AMD EPYC).", "relaxations of the film with the guest taken out, in r²SCAN at the searches' cutoff, in our DFT code, 2 runs (112 atoms): 477 to 533 s each on 4 vCPUs (Intel Xeon).", "single points in HSE06, then DD-PBE0, with the search for lower states, in our DFT code, 2 runs (113 atoms): 30 to 33 s each on one H100."]}